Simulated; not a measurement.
{"formula": "Ba2IrCuAl4", "space_group": "Amm2", "property": "surface energy and work function", "of": {"face": "(1 0 0)", "terminations": ["Al, with BaIr at 1.35 Å beneath it as cut", "Al, with BaCu at 1.36 Å beneath it as cut"]}, "method": {"name": "r²SCAN on a slab", "program": "dft", "known_error": "In our r²SCAN tests, work functions were 0.2 eV too low on average and up to 0.7 (37 faces of 16 crystals), and five elements' mean surface energies within 21% of measurement; compounds' are untested."}, "notes": ["The surface stress is rough: in our test on one face of a metal, it went from 0.8 to 1.9 N/m with the mesh and the thickness.", "The slab's two sides differ, so its energy and stress are their means, and any pair of numbers is in the order of the terminations.", "The slab is bare and stoichiometric. A learned potential (PET-OMat) chose its cut and starting positions, from which r²SCAN relaxed it, with its middle held. A reconstruction may have been missed, and no other thickness was tried.", "The values leave out spin–orbit coupling."], "structure": {"cell": {"a": 7.313, "b": 4.229, "c": 12.365}, "sites": [["Ba", "2a", 0, 0, 0], ["Ba", "2b", 0.5, 0, 0.0805], ["Ir", "2a", 0, 0, 0.2607], ["Cu", "2b", 0.5, 0, 0.8134], ["Al", "4c", 0.185, 0, 0.7341], ["Al", "4c", 0.3139, 0, 0.3495]], "relaxed_in": "r²SCAN", "starting_structure": "a calculated one from the Open Quantum Materials Database", "slab": {"atoms": 16, "thickness_A": 14.6, "surface_cell": {"a": 4.23, "b": 6.53, "gamma": 71.1}}}, "values": {"mean_surface_energy_J_per_m2": 0.99, "work_function_eV": [3.27, 3.42], "mean_tensile_surface_stress_averaged_over_directions_N_per_m": 0.3, "outer_atoms_move_out_from_slab_middle_A": [{"Al": -0.21}, {"Al": -0.3}]}, "ground_state": {"method": "r²SCAN", "program": "dft", "energy_above_hull_meV_per_atom": 6, "magnetic_order": "none"}, "notes_on_the_results": {"notes": ["The cut breaks 15.3 Ba–Al (3.63 to 3.66 Å), 7.6 Al–Al (2.72 Å), 3.8 Ba–Ba (3.79 Å), 3.8 Cu–Al (2.50 Å) and 3.8 Ir–Al (2.55 Å) bonds per nm², for the two new faces together.", "Another cut of this face gives 1.09 J/m²."]}, "run_times": {"this_property": ["The learned potential PET-OMat, first guess at the structure, which DFT may not use (8 atoms): 9 s on 4 vCPUs (AMD EPYC).", "The learned potential PET-OMat, screening and relaxations of candidate slabs, 3 runs (at most 112 atoms): from 29 s (1 face) to 2.5 min (13 faces) on 16 vCPUs (AMD EPYC), summing to 3.5 min.", "r²SCAN relaxation in a fixed cell, 5 runs (cell with vacuum): from 38 s (40 atoms, 15 k-points, 6 steps) to 94 s (48 atoms, 25 k-points, 6 steps) on 16 vCPUs, summing to 4.6 min.", "r²SCAN single point, 10 runs: from 12 s (8 atoms, 1,521 k-points) to 76 s (32 atoms, 65 k-points, cell with vacuum) on 16 vCPUs, summing to 7.7 min.", "Together these used 4.2 vCPU-hours.", "These runs were for 5 cuts of its faces together."]}}